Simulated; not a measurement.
{"material": "Mo₂N on α-Ga₂O₃(0001)", "family": "contacts to zinc oxide and gallium oxide", "design": {"semiconductor": "alpha-Ga2O3", "face": "(0001)", "contact": "Mo2N"}, "name": "Mo₂N on α-Ga₂O₃(0001)", "semiconductor": "alpha-Ga2O3", "semiconductor_face": "(0001)", "contact": "Mo2N", "contact_structure": "relaxed from COD 1541975", "contact_space_group": "I4_1/amd", "spin": "none, so any magnetic order is left out", "terminating_element": null, "segregated_element": null, "method": "Periodic cells of alternating semiconductor and contact, each with two interfaces and its own orientation of the contact, which takes the strain. The learned potential PET-MAD chose each cell's endings and arrangement. Our DFT code then relaxed all but the semiconductor's middle in r²SCAN (PAW, 480 eV). A barrier joins r²SCAN's Fermi level to the bulk's HSE06 band edges through the electrostatic potential in that middle, with spin–orbit coupling in the valence edge. It and the interface energy are means of the cell's two interfaces. The interface energy is against the bulk semiconductor and the strained contact, whose strain energy is the learned potential's, at the chemical potentials given, which are in the middle of any range that is left free, and against the pure element for any added atoms. That with no reservoir has each cell at the potentials that favour it least, of those that the two crystals allow. A relaxation has settled once its forces are under 0.12 eV/Å and the next step promises under 0.03 eV, or once they are under 0.35 eV/Å and two steps have gained under 0.03 eV.", "check_against_measurements": {"summary": "This method failed its comparison with measurements on such contacts. Against published electron barriers of 28 contacts on ZnO and β-Ga₂O₃, it was 0.57 eV off (root mean square), and 0.28 eV too low on average. The difference between two contacts was 0.75 eV off, which is worse than the 0.25 eV of predicting none, as it makes barriers vary with the metal far more than measured ones do. Compounds and interface energies are unchecked. That comparison came before the search was made to favour stoichiometric faces, and a rerun of most of its cases was still worse than predicting none. The calculated gaps of ZnO and β-Ga₂O₃ are only 2.50 and 4.19 eV, against a measured 3.35 (as quoted in Allen's thesis, University of Canterbury, 2008) and 4.88 (as quoted by Mock et al., Physical Review B 96, 245205, 2017), so hole barriers are probably too low. So these values are this method's, and aren't known to be a real contact's.", "properties": {}}, "notes": ["with one cell, the barrier is that of the arrangement found, and another search could give a different one", "every interface is clean and at 0 K; the search lets the outer 3 to 4 Å of each crystal mix, which for a reactive metal can take up most or all of the contact, as that may be only 11 Å thick", "the search is short and can miss the lowest arrangement, and the barriers have no image lowering or band bending", "the k-mesh is shifted to leave out the zone's centre, so states at a band's very edge aren't sampled; a negative barrier means that the Fermi level lies in the band, and its size is rough", "VASP supplied the band edges' small steps from the k-mesh to the true extrema, and the spin–orbit shift", "in choosing the cells, any more or less O than a stoichiometric face has was priced at whichever end of the semiconductor's range of chemical potentials favours it least"], "caution": "Some of these results are doubtful; see the notes after them.", "electron_barrier_eV": 1.27, "hole_barrier_eV": 3.36, "hse06_band_gap_eV": 4.62, "interface_energy_J_per_m2": 1.92, "interface_energy_with_no_reservoir_J_per_m2": 2.04, "values_are": "means over the cells", "cells_without_a_result": 0, "barrier_standard_error_eV": 0.27, "barrier_standard_error_is": "from the 0.27 eV by which such a contact's cells usually scatter", "chemical_potentials_against_the_elements_eV": {"Ga": -2.59, "O": -1.72, "Mo": -0.24, "N": -0.48}, "cells": [{"contact_face": "(100)", "contact_strains_percent": [1.4, -5.6], "area_angstrom2": 64.5, "formula": "Ga60Mo56N30O90", "electron_barrier_eV": 1.27, "hole_barrier_eV": 3.36, "interface_energy_J_per_m2": 1.92, "k_mesh": [4, 4, 1], "largest_force_eV_per_angstrom": 0.117, "relaxation_settled": true, "thickest_mixed_layer_angstrom": 0.0, "contact_atoms": 86, "contact_atoms_over_3.6_angstrom_from_the_semiconductors": 60, "structure_from_the_learned_potential": {"lattice_angstrom": [[0.0, 8.633, 0.0], [-7.476, -4.317, 0.0], [0.213, 2.451, 38.854]], "species": ["N", "N", "Mo", "N", "Mo", "Mo", "N", "Mo", "Mo", "Mo", "Mo", "Mo", "Mo", "Mo", "Mo", "Mo", "Mo", "Mo", "N", "N", "N", "N", "N", "Mo", "Mo", "Ga", "Ga", "Ga", "O", "O", "O", "O", "O", "O", "O", "O", "O", "Ga", "Ga", "Ga", "Ga", "Ga", "Ga", "O", "O", "O", "O", "O", "O", "O", "O", "O", "Ga", "Ga", "Ga", "Ga", "Ga", "Ga", "O", "O", "O", "O", "O", "O", "O", "O", "O", "Ga", "Ga", "Ga", "Ga", "Ga", "Ga", "O", "O", "O", "O", "O", "O", "O", "O", "O", "Ga", "Ga", "Ga", "Ga", "Ga", "Ga", "O", "O", "O", "O", "O", "O", "O", "O", "O", "Ga", "Ga", "Ga", "Ga", "Ga", "Ga", "O", "O", "O", "O", "O", "O", "O", "O", "O", "Ga", "Ga", "Ga", "Ga", "Ga", "Ga", "O", "O", "O", "O", "O", "O", "O", "O", "O", "Ga", "Ga", "Ga", "Ga", "Ga", "Ga", "O", "O", "O", "O", "O", "O", "O", "O", "O", "Ga", "Ga", "Ga", "Ga", "Ga", "Ga", "O", "O", "O", "O", "O", "O", "O", "O", "O", "Ga", "Ga", "Ga", "Ga", "Ga", "Ga", "O", "O", "O", "O", "O", "O", "O", "O", "O", "Ga", "Ga", "Ga", "Mo", "Mo", "N", "N", "N", "N", "N", "Mo", "Mo", "Mo", "Mo", "Mo", "Mo", "Mo", "Mo", "Mo", "Mo", "Mo", "N", "Mo", "Mo", "Mo", "N", "N", "N", "N", "N", "N", "N", "Mo", "Mo", "Mo", "Mo", "Mo", "Mo", "Mo", "Mo", "N", "N", "N", "N", "Mo", "Mo", "Mo", "Mo", "Mo", "Mo", "Mo", "Mo", "N", "N", "N", "N", "Mo", "Mo", "Mo", "Mo", "Mo", "Mo", "Mo", "Mo"], "cartesian_positions_angstrom": [[-2.268, 1.304, -14.122], [-0.453, 3.398, -14.009], [-2.5, 3.438, -14.087], [-2.297, 5.631, -14.069], [-0.216, 5.591, -14.024], [-2.491, -0.845, -14.007], [-0.472, 7.72, -13.816], [-4.252, 1.281, -13.869], [-5.898, -0.863, -13.886], [-4.357, 5.59, -13.866], [-0.278, 1.237, -13.827], [-5.899, 3.415, -13.795], [-2.373, 5.594, -12.056], [-0.736, 3.396, -11.954], [-3.928, 3.418, -11.899], [-4.015, -0.735, -11.875], [-5.9, 1.266, -11.828], [-6.318, -3.022, -11.758], [-0.414, 5.569, -11.822], [-6.069, -0.859, -11.795], [-4.318, 5.578, -11.729], [-3.707, 1.311, -11.69], [-6.064, 3.409, -11.664], [-0.674, 7.879, -11.556], [-1.84, 1.404, -10.79], [-2.513, 7.176, -9.647], [-7.429, -1.347, -9.486], [-5.029, 2.948, -9.32], [-0.658, 7.38, -9.391], [-3.208, 2.853, -9.108], [-5.884, 1.358, -9.159], [-5.822, 4.534, -9.009], [-3.245, 0.155, -9.008], [-0.982, 1.462, -8.899], [-5.7, -1.476, -8.96], [-3.358, 5.765, -8.883], [-0.784, 4.495, -8.894], [-4.934, 0.021, -8.12], [-7.47, 4.308, -8.091], [-2.48, 4.331, -8.076], [-4.964, -2.836, -7.716], [-7.437, 1.363, -7.643], [-2.493, 1.432, -7.585], [-6.695, 2.937, -6.878], [-1.505, -0.025, -6.764], [-4.221, 1.363, -6.795], [-4.03, 4.315, -6.771], [-6.71, -3.008, -6.742], [-1.741, 2.986, -6.73], [-4.21, -1.297, -6.733], [-1.676, 5.652, -6.721], [-6.472, -0.003, -6.733], [0.014, 2.874, -5.89], [-2.487, -1.457, -5.899], [-4.991, 2.894, -5.887], [-4.98, -0.016, -5.301], [-7.491, -4.291, -5.291], [-2.486, 4.314, -5.292], [-3.24, -0.12, -4.506], [-0.766, 1.575, -4.494], [-3.474, 2.88, -4.496], [-5.753, 4.182, -4.516], [-3.246, 5.88, -4.493], [-5.964, -1.446, -4.489], [-0.749, 4.184, -4.494], [-5.738, 1.569, -4.516], [-0.963, 7.202, -4.502], [-2.492, 1.439, -3.657], [-4.984, -2.878, -3.657], [0.0, 5.755, -3.657], [0.0, 2.878, -3.064], [-2.492, -1.439, -3.064], [-4.984, 2.878, -3.064], [-6.72, 0.128, -2.24], [-1.736, 2.75, -2.24], [-6.498, -2.878, -2.24], [-1.736, 0.128, -2.24], [-4.228, -1.567, -2.24], [-1.513, 5.755, -2.24], [-4.228, 4.445, -2.24], [-6.72, 2.75, -2.24], [-4.005, 1.439, -2.24], [-4.984, 0.0, -1.417], [-7.476, -4.316, -1.417], [-2.492, 4.316, -1.417], [-2.492, 1.439, -0.823], [-4.984, 5.755, -0.823], [-7.476, 1.439, -0.823], [-0.757, 1.311, 0.0], [-5.741, -1.311, 0.0], [-0.979, 4.316, 0.0], [-3.249, 5.627, 0.0], [-0.757, 7.322, 0.0], [-3.471, 0.0, 0.0], [-5.741, 1.311, 0.0], [-3.249, 3.006, 0.0], [-5.963, 4.316, 0.0], [0.0, 2.878, 0.823], [-2.492, -1.439, 0.823], [-4.984, 2.878, 0.823], [-4.984, 0.0, 1.417], [-7.476, -4.316, 1.417], [-2.492, 4.316, 1.417], [-4.228, 1.567, 2.24], [-6.72, -0.128, 2.24], [-4.005, -1.439, 2.24], [-6.72, -2.75, 2.24], [-1.736, -0.128, 2.24], [-6.498, 2.878, 2.24], [-1.736, 5.884, 2.24], [-4.228, 4.188, 2.24], [-1.513, 2.878, 2.24], [-2.492, 1.439, 3.064], [-4.984, -2.878, 3.064], [0.0, 5.755, 3.064], [0.0, 2.878, 3.657], [-2.492, -1.439, 3.657], [-4.984, 2.878, 3.657], [-5.74, -1.568, 4.506], [-3.247, 0.126, 4.504], [-5.961, 1.443, 4.5], [-0.759, 7.064, 4.499], [-5.739, 4.443, 4.502], [-0.979, 1.441, 4.503], [-3.254, 2.743, 4.5], [-0.752, 4.442, 4.495], [-3.47, 5.762, 4.502], [-4.984, 0.005, 5.292], [-7.478, -4.319, 5.297], [-2.492, 4.312, 5.288], [-2.497, 1.436, 5.907], [-4.986, -2.872, 5.9], [0.008, 5.751, 5.891], [-4.003, 4.325, 6.731], [-6.722, -3.002, 6.744], [-1.744, 3.009, 6.738], [-6.489, -0.004, 6.74], [-1.529, -0.008, 6.751], [-1.72, 5.614, 6.736], [-6.728, 2.996, 6.75], [-4.233, 1.309, 6.766], [-4.214, -1.302, 6.764], [-0.006, 2.881, 7.534], [-4.988, 2.898, 7.542], [-2.474, 7.161, 7.527], [-4.975, -0.017, 8.125], [-2.505, 4.319, 8.125], [-0.007, 0.019, 8.139], [-3.495, 2.882, 8.981], [-0.816, 1.543, 8.97], [-5.759, 4.171, 8.976], [-0.75, 4.204, 8.975], [-3.255, 5.884, 8.984], [-5.933, -1.435, 9.022], [-5.746, 1.509, 9.049], [-0.988, 7.219, 9.005], [-3.277, -0.055, 9.134], [-2.528, 1.519, 9.89], [-7.478, 1.448, 9.82], [-5.004, 5.712, 9.954], [-0.013, 2.862, 10.321], [-2.498, 7.198, 10.331], [-5.035, 2.857, 10.361], [-1.707, 2.701, 11.151], [-6.612, -2.891, 11.124], [-4.273, 4.352, 11.203], [-1.502, 5.729, 11.138], [-6.722, 2.716, 11.257], [-4.146, -1.663, 11.251], [-4.082, 1.522, 11.409], [-6.758, 0.017, 11.365], [-1.831, -0.195, 11.633], [-4.935, -0.072, 11.514], [-2.543, 4.236, 11.717], [-7.453, -4.303, 11.882], [-0.626, 5.773, 13.032], [-1.808, -0.711, 13.792], [-3.896, -0.564, 13.903], [-6.24, 1.544, 13.93], [-5.628, -2.734, 13.965], [-3.882, 3.703, 14.042], [-2.063, 1.592, 14.058], [-3.626, 5.873, 13.992], [-4.05, 1.584, 14.063], [-5.935, 3.599, 14.112], [-6.025, -0.562, 14.132], [-1.734, 3.754, 14.174], [-0.097, 1.568, 14.289], [-4.056, -0.562, 16.034], [-2.193, 5.935, 16.062], [-5.6, -2.742, 16.102], [-5.703, 1.57, 16.102], [-4.06, 3.712, 16.131], [-2.012, -0.552, 16.045], [0.013, 8.015, 16.248], [-2.262, 1.578, 16.258], [0.024, 3.73, 16.315], [-0.186, 1.535, 16.3], [-2.029, 3.769, 16.218], [-0.208, 5.861, 16.344], [-5.791, 1.554, 18.317], [-5.754, -2.764, 18.372], [-3.927, -0.578, 18.329], [-3.929, 3.75, 18.396], [-5.938, 3.726, 18.396], [-5.925, -0.604, 18.43], [-0.308, 1.558, 18.398], [-0.337, 5.897, 18.403], [-1.919, -0.56, 18.348], [-1.906, 3.694, 18.373], [-3.785, 1.576, 18.36], [-3.723, 5.905, 18.323], [-2.066, -0.567, 20.481], [-2.048, 3.744, 20.466], [-0.22, 5.866, 20.604], [-0.207, 1.546, 20.6], [-2.234, 1.584, 20.528], [-2.238, 5.898, 20.518], [-4.061, 3.726, 20.576], [-4.093, -0.59, 20.552], [-5.678, 1.573, 20.524], [-5.652, -2.743, 20.54], [-0.032, 8.033, 20.561], [-0.024, 3.72, 20.571], [-5.819, 1.547, 22.702], [-5.823, -2.76, 22.765], [-3.99, -0.569, 22.718], [-3.961, 3.745, 22.783], [-5.962, 3.727, 22.727], [-6.015, -0.602, 22.764], [-0.351, 1.543, 22.737], [-0.36, 5.922, 22.707], [-1.956, -0.575, 22.688], [-1.94, 3.72, 22.676], [-3.804, 1.577, 22.69], [-3.82, 5.91, 22.66]]}, "structure_relaxed_in_r2scan": {"lattice_angstrom": [[0.0, 8.633, 0.0], [-7.476, -4.317, 0.0], [0.276, 2.852, 38.867]], "species": ["N", "N", "Mo", "N", "Mo", "Mo", "N", "Mo", "Mo", "Mo", "Mo", "Mo", "Mo", "Mo", "Mo", "Mo", "Mo", "Mo", "N", "N", "N", "N", "N", "Mo", "Mo", "Ga", "Ga", "Ga", "O", "O", "O", "O", "O", "O", "O", "O", "O", "Ga", "Ga", "Ga", "Ga", "Ga", "Ga", "O", "O", "O", "O", "O", "O", "O", "O", "O", "Ga", "Ga", "Ga", "Ga", "Ga", "Ga", "O", "O", "O", "O", "O", "O", "O", "O", "O", "Ga", "Ga", "Ga", "Ga", "Ga", "Ga", "O", "O", "O", "O", "O", "O", "O", "O", "O", "Ga", "Ga", "Ga", "Ga", "Ga", "Ga", "O", "O", "O", "O", "O", "O", "O", "O", "O", "Ga", "Ga", "Ga", "Ga", "Ga", "Ga", "O", "O", "O", "O", "O", "O", "O", "O", "O", "Ga", "Ga", "Ga", "Ga", "Ga", "Ga", "O", "O", "O", "O", "O", "O", "O", "O", "O", "Ga", "Ga", "Ga", "Ga", "Ga", "Ga", "O", "O", "O", "O", "O", "O", "O", "O", "O", "Ga", "Ga", "Ga", "Ga", "Ga", "Ga", "O", "O", "O", "O", "O", "O", "O", "O", "O", "Ga", "Ga", "Ga", "Ga", "Ga", "Ga", "O", "O", "O", "O", "O", "O", "O", "O", "O", "Ga", "Ga", "Ga", "Mo", "Mo", "N", "N", "N", "N", "N", "Mo", "Mo", "Mo", "Mo", "Mo", "Mo", "Mo", "Mo", "Mo", "Mo", "Mo", "N", "Mo", "Mo", "Mo", "N", "N", "N", "N", "N", "N", "N", "Mo", "Mo", "Mo", "Mo", "Mo", "Mo", "Mo", "Mo", "N", "N", "N", "N", "Mo", "Mo", "Mo", "Mo", "Mo", "Mo", "Mo", "Mo", "N", "N", "N", "N", "Mo", "Mo", "Mo", "Mo", "Mo", "Mo", "Mo", "Mo"], "cartesian_positions_angstrom": [[-2.357, 1.087, -14.12], [-0.457, 3.264, -14.055], [-2.513, 3.199, -14.069], [-2.336, 5.418, -13.969], [-0.238, 5.409, -13.999], [-2.54, -1.04, -13.983], [-0.512, 7.566, -13.749], [-4.334, 1.088, -13.861], [-5.906, -1.12, -13.913], [-4.393, 5.368, -13.897], [-0.379, 1.077, -13.764], [-5.942, 3.271, -13.863], [-2.351, 5.356, -11.972], [-0.704, 3.176, -11.912], [-3.959, 3.188, -11.897], [-4.001, -0.945, -11.864], [-5.926, 1.066, -11.752], [-6.316, -3.237, -11.751], [-0.405, 5.387, -11.779], [-6.05, -1.085, -11.833], [-4.332, 5.407, -11.816], [-3.735, 1.135, -11.664], [-6.083, 3.237, -11.736], [-0.701, 7.66, -11.622], [-1.849, 1.254, -10.784], [-2.471, 7.133, -9.564], [-7.466, -1.389, -9.47], [-4.945, 2.917, -9.406], [-0.652, 7.168, -9.13], [-3.174, 2.754, -8.931], [-5.838, 1.321, -9.215], [-5.817, 4.466, -9.015], [-3.235, 0.083, -8.939], [-0.965, 1.35, -8.923], [-5.724, -1.51, -8.937], [-3.374, 5.685, -8.914], [-0.794, 4.436, -8.837], [-4.958, -0.005, -8.112], [-7.443, 4.271, -8.051], [-2.472, 4.298, -8.029], [-4.964, -2.866, -7.736], [-7.472, 1.421, -7.73], [-2.5, 1.406, -7.577], [-6.687, 2.929, -6.813], [-1.503, -0.02, -6.707], [-4.224, 1.324, -6.742], [-4.031, 4.312, -6.739], [-6.702, -3.024, -6.733], [-1.731, 2.95, -6.677], [-4.221, -1.329, -6.724], [-1.693, 5.645, -6.691], [-6.487, 0.024, -6.74], [0.029, 2.88, -5.906], [-2.499, -1.461, -5.893], [-4.991, 2.881, -5.885], [-4.982, -0.002, -5.318], [-7.492, -4.3, -5.276], [-2.478, 4.312, -5.283], [-3.25, -0.126, -4.483], [-0.754, 1.567, -4.465], [-3.475, 2.881, -4.476], [-5.753, 4.181, -4.49], [-3.242, 5.874, -4.468], [-5.961, -1.436, -4.485], [-0.744, 4.184, -4.475], [-5.734, 1.569, -4.481], [-0.971, 7.199, -4.474], [-2.492, 1.439, -3.657], [-4.984, -2.878, -3.657], [0.0, 5.755, -3.657], [0.0, 2.878, -3.064], [-2.492, -1.439, -3.064], [-4.984, 2.878, -3.064], [-6.72, 0.128, -2.24], [-1.736, 2.75, -2.24], [-6.498, -2.878, -2.24], [-1.736, 0.128, -2.24], [-4.228, -1.567, -2.24], [-1.513, 5.755, -2.24], [-4.228, 4.445, -2.24], [-6.72, 2.75, -2.24], [-4.005, 1.439, -2.24], [-4.984, 0.0, -1.417], [-7.476, -4.316, -1.417], [-2.492, 4.316, -1.417], [-2.492, 1.439, -0.823], [-4.984, 5.755, -0.823], [-7.476, 1.439, -0.823], [-0.757, 1.311, 0.0], [-5.741, -1.311, 0.0], [-0.979, 4.316, 0.0], [-3.249, 5.627, 0.0], [-0.757, 7.322, 0.0], [-3.471, 0.0, 0.0], [-5.741, 1.311, 0.0], [-3.249, 3.006, 0.0], [-5.963, 4.316, 0.0], [0.0, 2.878, 0.823], [-2.492, -1.439, 0.823], [-4.984, 2.878, 0.823], [-4.984, 0.0, 1.417], [-7.476, -4.316, 1.417], [-2.492, 4.316, 1.417], [-4.228, 1.567, 2.24], [-6.72, -0.128, 2.24], [-4.005, -1.439, 2.24], [-6.72, -2.75, 2.24], [-1.736, -0.128, 2.24], [-6.498, 2.878, 2.24], [-1.736, 5.884, 2.24], [-4.228, 4.188, 2.24], [-1.513, 2.878, 2.24], [-2.492, 1.439, 3.064], [-4.984, -2.878, 3.064], [0.0, 5.755, 3.064], [0.0, 2.878, 3.657], [-2.492, -1.439, 3.657], [-4.984, 2.878, 3.657], [-5.738, -1.567, 4.485], [-3.253, 0.128, 4.48], [-5.965, 1.439, 4.477], [-0.755, 7.068, 4.477], [-5.743, 4.444, 4.481], [-0.981, 1.438, 4.477], [-3.253, 2.747, 4.482], [-0.756, 4.444, 4.477], [-3.471, 5.755, 4.485], [-4.987, 0.004, 5.297], [-7.479, -4.315, 5.301], [-2.49, 4.312, 5.304], [-2.502, 1.436, 5.906], [-4.982, -2.879, 5.907], [0.003, 5.756, 5.896], [-4.007, 4.311, 6.729], [-6.726, -2.998, 6.709], [-1.746, 3.007, 6.716], [-6.498, -0.005, 6.716], [-1.527, -0.008, 6.715], [-1.737, 5.623, 6.701], [-6.717, 3.001, 6.724], [-4.241, 1.308, 6.721], [-4.214, -1.305, 6.732], [-0.013, 2.878, 7.526], [-4.988, 2.879, 7.562], [-2.477, 7.172, 7.519], [-4.981, -0.007, 8.124], [-2.521, 4.308, 8.147], [0.004, 0.019, 8.13], [-3.486, 2.851, 8.986], [-0.801, 1.545, 8.934], [-5.751, 4.202, 8.964], [-0.762, 4.24, 8.92], [-3.27, 5.891, 8.976], [-5.942, -1.436, 8.982], [-5.747, 1.549, 8.987], [-0.992, 7.213, 8.95], [-3.282, -0.053, 9.05], [-2.497, 1.452, 9.97], [-7.472, 1.47, 9.82], [-5.01, 5.738, 9.977], [-0.023, 2.892, 10.272], [-2.531, 7.233, 10.289], [-5.013, 2.877, 10.357], [-1.701, 2.753, 11.081], [-6.6, -2.814, 11.157], [-4.25, 4.384, 11.18], [-1.533, 5.839, 11.166], [-6.736, 2.789, 11.182], [-4.158, -1.595, 11.253], [-4.138, 1.55, 11.464], [-6.802, 0.12, 11.178], [-1.845, 0.018, 11.364], [-5.029, -0.047, 11.648], [-2.507, 4.26, 11.711], [-7.505, -4.263, 11.805], [-0.649, 5.922, 13.028], [-1.8, -0.485, 13.87], [-3.894, -0.381, 13.978], [-6.24, 1.722, 13.906], [-5.643, -2.551, 14.059], [-3.926, 3.941, 14.076], [-2.095, 1.788, 14.022], [-3.659, 6.092, 13.994], [-4.051, 1.793, 13.994], [-5.977, 3.805, 14.106], [-6.017, -0.332, 14.139], [-1.793, 4.0, 14.153], [-0.149, 1.815, 14.214], [-4.035, -0.413, 16.106], [-2.121, 6.095, 16.008], [-5.583, -2.511, 16.14], [-5.643, 1.767, 16.103], [-4.072, 3.973, 16.155], [-1.988, -0.393, 15.992], [0.04, 8.212, 16.226], [-2.262, 1.763, 16.243], [0.013, 3.973, 16.31], [-0.164, 1.755, 16.211], [-2.044, 3.908, 16.295], [-0.143, 6.086, 16.361], [-5.782, 1.754, 18.342], [-5.729, -2.568, 18.415], [-3.893, -0.354, 18.336], [-3.896, 3.973, 18.408], [-5.928, 3.905, 18.433], [-5.897, -0.398, 18.418], [-0.286, 1.75, 18.388], [-0.33, 6.061, 18.421], [-1.884, -0.334, 18.382], [-1.87, 3.887, 18.382], [-3.765, 1.774, 18.37], [-3.705, 6.122, 18.256], [-2.04, -0.41, 20.516], [-2.039, 3.897, 20.505], [-0.185, 6.127, 20.602], [-0.185, 1.802, 20.592], [-2.217, 1.773, 20.525], [-2.219, 6.07, 20.539], [-4.059, 3.907, 20.543], [-4.067, -0.389, 20.592], [-5.64, 1.802, 20.568], [-5.635, -2.538, 20.518], [-0.008, 8.251, 20.585], [-0.004, 3.954, 20.57], [-5.804, 1.734, 22.704], [-5.808, -2.572, 22.775], [-3.971, -0.357, 22.696], [-3.92, 3.953, 22.77], [-5.937, 3.934, 22.737], [-5.995, -0.413, 22.855], [-0.34, 1.726, 22.728], [-0.354, 6.138, 22.726], [-1.938, -0.358, 22.721], [-1.896, 3.962, 22.687], [-3.773, 1.803, 22.677], [-3.804, 6.106, 22.692]]}}], "notes_on_the_results": {"notes": ["the search could add or remove atoms at the chemical potentials given, as if from a reservoir, and the interface energy includes what that gained; had the two crystals been their only source, with pure elements left over, the same cells would give 2.04 J/m², or less if those elements reacted in turn", "the learned potential has this contact's own cell up to 4% from r²SCAN's, so its choice of cells, and the strain energy that the interface energy rests on, are less sure"]}, "run_times": ["structure search with the learned potential PET-MAD (236 atoms): 953 s on 16 vCPUs (AMD EPYC).", "r²SCAN relaxation in our DFT code (236 atoms): 2,166 s on 16 vCPUs (Intel Xeon).", "r²SCAN single point in our DFT code (236 atoms): 1,117 s on 60 vCPUs (Intel Xeon)."]}